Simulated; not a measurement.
{"formula": "ZrS", "space_group": "P4/nmm", "property": "electric field gradients and quadrupole couplings", "method": {"name": "r²SCAN", "program": "dft", "known_error": "In our tests on 74 crystals, 83 quadrupole couplings of various elements lay typically 10% from the measured ones, and within 25% four times in five, though small ones can be far off."}, "notes": ["The gradients are for atoms at rest. Vzz is the tensor's principal value of largest size. A coupling is the size of eQVzz/h, for the isotope's tabulated quadrupole moment Q (Stone, IAEA, INDC(NDS)-0833, 2021)."], "caution": "Some of these results are doubtful; see the notes after them.", "values": {"sites": {"Zr": {"Vzz_1e21_V_per_m2": 3.66, "asymmetry": 0.0, "isotope": "91Zr", "quadrupole_coupling_size_MHz": 15.6, "highest_NQR_line_MHz": 4.67}, "S": {"Vzz_1e21_V_per_m2": 1.79, "asymmetry": 0.0, "Vzz_axis": "along c (towards a neighbouring Zr)", "isotope": "33S", "quadrupole_coupling_size_MHz": 3.01, "highest_NQR_line_MHz": 1.5}}}, "structure": {"origin_choice": 2, "cell": {"a": 3.602, "c": 5.552}, "sites": [["Zr", "2c", 0.25, 0.25, 0.1861], ["S", "2c", 0.25, 0.25, 0.7036]], "relaxed_in": "r²SCAN", "starting_structure": "a calculated one from the Materials Project"}, "ground_state": {"method": "r²SCAN", "program": "dft", "energy_above_hull_meV_per_atom": 197, "magnetic_order": "none"}, "notes_on_the_results": {"notes": ["By Löwdin's projections, S's p orbital along the axis of Vzz holds 1.54 electrons, and the two across it 1.54 each on average. These counts move charge from anions to cations, so they compare only between sites with like neighbours, and to about 0.03 electron. So small an imbalance says little about the gradient.", "At Zr, a coarser mesh of k-points may change the gradient by up to a quarter, or by 0.04 × 10²¹ V/m² where it is small.", "The remaining notes are on the crystal's structure and ground state.", "The crystal lies 197 meV per atom above another structure of this formula, one built by analogy with a form of HfS, in space group P-6m2."]}, "run_times": {"this_property": ["r²SCAN single point with electric field gradients (4 atoms, 13,552 k-points): 5 s on 16 vCPUs (AMD EPYC).", "r²SCAN single point with electric field gradients (4 atoms, 5,120 k-points): 10 s on 4 vCPUs (AMD EPYC).", "r²SCAN single point (4 atoms, 2,904 k-points): 12 s on 4 vCPUs (AMD EPYC).", "Together these used 2.8 vCPU-minutes."]}}